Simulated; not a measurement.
{"formula": "Ag2Au3Ge", "space_group": "P2_1/m", "property": "orbital make-up of the electronic states", "method": {"name": "r²SCAN, with Löwdin's projections of the states", "program": "our DFT code", "known_error": "In our tests on 61 crystals, our DFT code and VASP agreed within 0.05 eV on a centre and 1 point on a share nine times in ten, but another choice of orbitals often changes a share by 10 to 60% of itself, and typically moves a centre by 0.1 eV, or by 0.3 for an early metal's d and 0.7 for a metal's p."}, "notes": ["Our DFT code projects the states on free atoms' orbitals, made orthogonal by Löwdin's method, and our own script averages over energy, so counts and shares are approximate.", "A shell's centre is the mean energy of the middle 80% of its filled states, over all its element's atoms, and its marks are the means around their 10% and 90% points. Its count includes its share of the bonds, so a formally empty shell has one too.", "Energies are from the Fermi level, and states are counted down to −12 eV, or −17 for Ge 4s and Ge 4p. A shell may have gaps between its marks, so its centre is a mean and needn't be a level. Weight in a distant band can pull a mark far out, and the centre too.", "Densities of states are of both spins, and are converged to about 5%, except beside narrow peaks and in dips. Those at the Fermi level are averaged over about 0.1 eV, so beside a steep edge they take in its tail.", "These states are calculated without spin–orbit coupling, which would split Au 5d."], "caution": "Some of these results are doubtful; see the notes after them.", "values": {"filled_shells": {"Ag 4d": {"electrons_per_atom": 9.9, "centre_eV": -4.59, "lower_mark_eV": -6.2, "upper_mark_eV": -3.1}, "Au 5d": {"electrons_per_atom": 9.7, "centre_eV": -4.52, "lower_mark_eV": -6.2, "upper_mark_eV": -2.8}, "Ge 4s": {"electrons_per_atom": 1.8, "centre_eV": -8.26, "lower_mark_eV": -10.7, "upper_mark_eV": -1.4}, "Ge 4p": {"electrons_per_atom": 3.0, "centre_eV": -4.06, "lower_mark_eV": -7.1, "upper_mark_eV": -0.6}}, "states_at_the_fermi_level_per_eV_per_atom": 0.24, "mean_states_per_eV_per_atom_in_ranges_from_the_fermi_level": {"−1.5 to 0 eV": 0.32, "−0.3 to 0 eV": 0.25, "0 to 0.3 eV": 0.2, "0 to 1.5 eV": 0.24}, "shares_at_the_fermi_level_percent": {"Ge 4p": 29, "Au 5d": 15, "Ag 4d": 6, "Ge 4s": 4, "the rest": 45}, "states_at_the_fermi_level_per_eV_per_atom_of_its_element": {"Ag 4d": 0.046, "Au 5d": 0.072, "Ge 4s": 0.062, "Ge 4p": 0.42}}, "structure": {"cell": {"a": 5.777, "b": 4.588, "c": 7.984, "beta": 90.89}, "sites": [["Ag", "2e", 0.1262, 0.25, 0.4406], ["Ag", "2e", 0.8732, 0.25, 0.1065], ["Au", "2e", 0.3616, 0.25, 0.0778], ["Au", "2e", 0.6248, 0.25, 0.4143], ["Au", "2e", 0.8784, 0.25, 0.7585], ["Ge", "2e", 0.4168, 0.25, 0.7513]], "relaxed_in": "r²SCAN", "starting_structure": "a calculated one from the Alexandria database"}, "ground_state": {"method": "r²SCAN", "program": "our DFT code", "energy_above_hull_meV_per_atom": 78, "magnetic_order": "none"}, "notes_on_the_results": {"notes": ["Within 1.5 eV of the Fermi level the density of states, per eV and atom and averaged over about 0.1 eV, is highest (0.36) at −0.95 eV. Within 1.5 eV of the Fermi level it is lowest (0.16) at +0.40 eV.", "The rest of the states lies in shells that aren't named, such as most elements' outer s, or in no orbital, as between the atoms. At the Fermi level it is so large that the named shells are a poor description. Most metals' empty p shells aren't projected on, so their neighbours' counts and shares take in part of that weight."]}, "run_times": {"this_property": ["Our DFT code, r²SCAN single point with density of states (12 atoms, 240 k-points, 1,512-point k-mesh for the density of states): 50 s on 16 vCPUs (AMD EPYC)."]}}